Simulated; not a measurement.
{"formula": "ZnAl2Se4", "space_group": "Fd-3m", "property": "refractive index and optical absorption", "method": {"name": "r²SCAN by independent particles, moved to HSE06's gap, without excitons, local fields, phonons or spin–orbit coupling", "program": "dft", "known_error": "In our tests on 54 crystals with direct gaps over 1.2 eV, it missed the refractive index measured below the gap by 3% on average, while Abbe numbers were about a quarter too high, and absorption near the edge was often only half the measured."}, "notes": ["The onsets share the error of HSE06's gap. In our tests on 150 semiconductors to which it gave 1 to 4 eV, HSE06 missed the measured gap by 0.3 eV on average, and was up to about 1 eV too narrow in ionic ones.", "The remaining notes are on the crystal's structure and ground state.", "A real form can lie above another if it is made at high pressure or temperature. DFT can also misrank two forms, as r²SCAN puts rutile above anatase, and hcp Co above bcc.", "The gap in r²SCAN is typically 20 to 30% too narrow, by our tests."], "caution": "Some of these results are doubtful; see the notes after them.", "structure": {"origin_choice": 2, "cell": {"a": 10.592}, "sites": [["Zn", "8a", 0.125, 0.125, 0.125], ["Al", "16d", 0.5, 0.5, 0.5], ["Se", "32e", 0.259, 0.259, 0.259]], "relaxed_in": "r²SCAN", "starting_structure": "a calculated one from the Materials Project"}, "values": {"refractive_index_at_long_wavelengths": 2.63, "electronic_permittivity": 6.91, "refractive_index_at_589_nm": 2.8, "abbe_number": null, "onset_of_direct_absorption_at_1_per_μm_eV": 2.61, "onset_above_band_gap_eV": 0.11, "onset_of_direct_absorption_at_10_per_μm_eV": 3.83, "direct_absorption_at_589_nm_per_μm": 0, "efficiency_of_an_ideal_solar_cell_0.5_μm_thick_by_direct_absorption_percent": 9.7}, "ground_state": {"method": "r²SCAN", "program": "dft", "energy_above_hull_meV_per_atom": 42, "magnetic_order": "none"}, "notes_on_the_results": {"notes": ["Every transition is moved up by 0.39 eV, which makes the least direct gap 2.58 eV, as in HSE06. The band gap in HSE06 is 2.50 eV, and without phonons nothing is absorbed between the two.", "The transition across r²SCAN's least direct gap, at Γ, is allowed: its Kane energy 2|p|²/m is 3.97 eV, as a mean over polarisations. Several states lie at each end, and the Kane energy is summed over those at one end.", "Up to 10 eV, the mean ε₂, smoothed, has peaks of 14 at 5.6 eV and 14 at 6.5 eV.", "The index rises by 0.1888 from 656 to 486 nm, for an Abbe number of 9.5, which doesn't count, since the crystal absorbs at or near those wavelengths.", "Sunlight (AM1.5G) offers 6.2 mA/cm² above the band gap of 2.50 eV, of which a film 500 nm thick on a mirror, with no reflection at its front, absorbs 4.8 by direct transitions. With only the radiative loss of a perfect absorber with that gap, a film's efficiency would be 9.7%.", "Spin–orbit coupling, which is left out, narrows the least direct gap by 0.19 eV, and may move the onsets by as much.", "The remaining notes are on the crystal's structure and ground state.", "The crystal lies 42 meV per atom above another structure of this formula, a measured one (COD 1537366) in space group I-4."]}, "run_times": {"this_property": ["HSE06 single point with band energies (14 atoms, 3×3×3 k-mesh, bands at 1 k-point): 20 s on 16 vCPUs (AMD EPYC).", "r²SCAN single point with independent-particle optics, 2 runs (14 atoms, 4×4×4 k-mesh): 10 s (1 k-point for the optics, 24 empty bands) and 97 s (57 empty bands) on 4 vCPUs (AMD EPYC).", "Together these used 12 vCPU-minutes."]}}